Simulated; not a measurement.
{"formula": "TiCr3Ni12", "space_group": "P4/mmm", "property": "relaxed structure and formation energy", "method": {"name": "r²SCAN", "program": "dft", "known_error": "On magnetic metals in our tests, it missed measured formation enthalpies by 0.08 eV per atom and volumes by 2% on average. Its competing phases and elements may have used any of our builds. Put on one zero, their energies agreed within 0.13 meV per atom in nine of ten, but about one magnetic run in fifty ended in another state."}, "notes": ["A learned potential took the relaxation's first steps, and DFT finished it. No distortion of lower symmetry was looked for, except any that an order of spins or orbitals brings, so the crystal may be unstable against one.", "The hull is built from a list of measured and predicted phases of these elements, in the same method. Most of those were relaxed by a learned potential and then loosely by DFT, which in a few left the potential's cell as it was.", "In our tests the cohesive energies of 22 transition metals missed by 0.4 eV per atom on average, and a compound carries its elements' errors in proportion.", "The states at the Fermi level are averaged over about 0.1 eV.", "A label such as Cr1 counts that element's sites, in the structure's order.", "Our list of phases has no other structure of this formula, so none was compared.", "r²SCAN puts the magnetic metals Cr, Fe and Co too low in energy beside many of their compounds, so one that has been made can seem unstable, most of all where that element is among its competing phases. In our tests, the formation energies of CoSb, Co₂P, Zr₂Co, HfCo₂, FeGe, FeSi and Cr₃Si lay about 0.1 to 0.2 eV per atom above measured ones, but those of Pt's alloys with Cr or Fe (CrPt₃, FePt, FePt₃ and Fe₃Pt) lay about as far below.", "r²SCAN can give a metal moments that are too large, or that the real one lacks, and can choose the wrong order."], "caution": "Some of these results are doubtful; see the notes after them.", "values": {"formation_energy_eV_per_atom": -0.091, "energy_above_hull_meV_per_atom": 26, "cohesive_energy_eV_per_atom": 4.53, "band_gap_eV": 0.0, "states_at_fermi_level_per_eV_per_atom": 0.83, "unenhanced_sommerfeld_coefficient_mJ_per_K2_per_mol_of_atoms": 1.96, "density_g_per_cm3": 8.5, "volume_Å3_per_atom": 11.09, "magnetic_order": "ferromagnetic", "kind_of_order_is_decided_in_this_method": false, "net_moment_μB_per_formula_unit": 6.77, "dimensions_of_bonding": 3, "is_polar": false, "nearest_neighbours_Å": {"Cr–Ni": 2.48, "Ni–Ni": 2.49, "Ti–Ni": 2.5}, "neighbours": {"Ti": "12 Ni (4 at 2.50 and 8 at 2.52 Å) [cuboctahedron]", "Cr1 and Cr2": "12 Ni at 2.48 to 2.51 Å [cuboctahedron]", "Ni1": "4 Ti at 2.50 Å and 8 Ni at 2.52 Å [cuboctahedron]", "Ni2, Ni3 and Ni5": "8 Ni at 2.49 to 2.50 Å and 4 Cr at 2.48 to 2.50 Å [cuboctahedron]", "Ni4": "8 Ni (2 at 2.49, 4 at 2.50 and 2 at 2.52 Å), 2 Cr at 2.51 Å and 2 Ti at 2.52 Å [cuboctahedron]"}, "shortest_distances_of_other_pairs_Å": {"Cr–Cr": 3.5, "Ti–Ti": 3.54, "Ti–Cr": 3.58}, "lowest_mixture_of_other_formulas": [{"formula": "Ni", "share_of_atoms": 0.562}, {"formula": "TiNi3", "space_group": "P6_3/mmc", "share_of_atoms": 0.25, "formation_energy_eV_per_atom": -0.465, "structure_is_from": "the Materials Project"}, {"formula": "Cr", "share_of_atoms": 0.188}], "energy_above_that_mixture_meV_per_atom": 26}, "structure": {"cell": {"a": 3.54, "c": 14.161}, "sites": [["Ti", "1a", 0, 0, 0], ["Cr", "1b", 0, 0, 0.5], ["Cr", "2g", 0, 0, 0.2528], ["Ni", "1c", 0.5, 0.5, 0], ["Ni", "1d", 0.5, 0.5, 0.5], ["Ni", "2h", 0.5, 0.5, 0.2509], ["Ni", "4i", 0, 0.5, 0.1267], ["Ni", "4i", 0, 0.5, 0.3754]], "relaxed_in": "r²SCAN", "before_relaxation": {"source": "a calculated one from the Alexandria database", "space_group": "P4/mmm", "cell": {"a": 3.562, "c": 14.309}, "sites": [["Ti", "1a", 0, 0, 0], ["Cr", "1b", 0, 0, 0.5], ["Cr", "2g", 0, 0, 0.2532], ["Ni", "1c", 0.5, 0.5, 0], ["Ni", "1d", 0.5, 0.5, 0.5], ["Ni", "2h", 0.5, 0.5, 0.2511], ["Ni", "4i", 0, 0.5, 0.1275], ["Ni", "4i", 0, 0.5, 0.3755]]}}, "notes_on_the_results": {"notes": ["The formation energy is relative to ω-Ti (lower in r²SCAN than its usual form), antiferromagnetic bcc Cr and ferromagnetic fcc Ni.", "The relaxed crystal is itself among the listed phases, one from Alexandria.", "The magnetic order is undecided, since the lowest states are too close to rank with confidence."]}, "run_times": {"relaxation_and_ground_state": ["The learned potential PET-OMat, first guess at the structure, which DFT may not use (16 atoms): 8 s on 4 vCPUs (Intel Xeon).", "r²SCAN single point, 5 runs (16 atoms): from 16 s (256 k-points, light settings) to 54 s (256 k-points, spin-polarised, light settings) on 4 vCPUs (AMD EPYC), summing to 2.5 min.", "r²SCAN single point, 15 runs (spin-polarised): from 24 s (32 atoms, 128 k-points, light settings) to 1.9 min (64 atoms, 64 k-points, light settings) on 16 vCPUs (AMD EPYC), summing to 11 min.", "r²SCAN relaxation, 2 runs (spin-polarised): 21 s (16 atoms, 256 k-points, 5 steps) and 3.5 min (32 atoms, 676 k-points, 4 steps) on 16 vCPUs (AMD EPYC).", "r²SCAN single point with band energies (16 atoms, 1,352 k-points, bands at 141 k-points, spin-polarised): 61 s on 16 vCPUs (AMD EPYC).", "Together these used 4.5 vCPU-hours."]}}